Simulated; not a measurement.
{"material": "amorphous SiO₂/largely crystalline HfO₂ with an oxide layer of 75% Ca and 25% In", "family": "dipole layers between amorphous silica and largely crystalline hafnia", "design": {"dopant": "In", "codopant": "Ca", "share": 75}, "added_cations_1e14_per_cm2": {"Ca": 5.44, "In": 1.81}, "method": "Learned potentials made this structure. NEP89 quenched the two films, and PET-MAD relaxed them, and then, with every mass set to 25 u, melted the middle of the stack at 5000 K, held it at 3200 K for 4.5 ps, cooled it to 1400 K in 9 ps and then to 100 K, and relaxed it. r²SCAN at 500 eV (PAW, Γ point, dipole correction) then relaxed it for up to 12 steps, towards 0.12 eV/Å. Atoms tagged 0 stayed where the potentials put them, and those tagged 2 moved as one body. The undoped stacks' and crystalline oxides' values were calculated beforehand in the DFT code, with the same PAW files. A threshold shift is the vacuum step of a blank, which is the same stack with a layer of HfO₂, less this stack's.", "check_against_measurements": "This method missed its check: for six elements, differences between mean shifts were 0.32 V off, where 0.25 was allowed and predicting no change gives 0.44. That supports a large change's direction, and not its size. The other quantities are unchecked. No measured shift was compared for Ca. No measured shift was compared for In.", "limits": "There is no silicon channel, gate metal or fixed charge, and the layer was put at the interface by hand. The potentials have no explicit long-range electrostatics. PET-MAD's energies favour large dipoles more than r²SCAN's do, so it probably exaggerates differences between layers. The slab's free faces can set its gap. The melt's height is fixed by an assumed volume for each oxide, which the added thickness mostly repeats.", "note": "This is one small glass. Its step scatters from glass to glass by 0.6 to 1.2 V, depending on the layer, so only the mean of many is a prediction. A state's shares are as the DFT code divides it among the atoms, and another division would give other shares.", "zero_of_the_shifts": "The blank only adds HfO₂ to HfO₂, which should shift nothing, yet its vacuum step lies 0.26 ± 0.05 V from that of the stack with no layer, for an unknown cause. So the zero of these shifts is unsure by about that much, and those from the blank were mostly more negative than the measured ones.", "threshold_shift_of_all_cells_V": {"mean": -0.703, "standard_error": 0.071, "cells": 127, "mean_from_the_stack_with_no_layer": -0.442}, "r2SCAN": {"vacuum_step_hafnia_less_silica_eV": -1.743, "slab_gap_eV": 3.55, "highest_filled_state_shares": {"O": 0.94, "Si": 0.04, "Hf": 0.0, "In": 0.0, "Ca": 0.02}, "lowest_empty_state_shares": {"O": 0.55, "Si": 0.01, "Hf": 0.14, "In": 0.27, "Ca": 0.03}, "threshold_shift_V": 0.243, "largest_force_left_eV_per_angstrom": 0.118, "dopants": {"Ca": {"effective_coordination_number": 4.23, "oxygen_bond_angstrom": 2.311, "share_of_its_oxygens_on_Si": 0.73, "share_of_its_oxygens_on_Hf": 0.41}, "In": {"effective_coordination_number": 5.42, "oxygen_bond_angstrom": 2.182, "share_of_its_oxygens_on_Si": 0.2, "share_of_its_oxygens_on_Hf": 0.8}}, "Si_O_Si_bridges": 40, "oxygens_on_one_Si": 16, "O_O_bonds": 0}, "structure_from_the_learned_potentials": {"cell_angstrom": [10.5, 10.5, 29.0], "elements": "O Si O O O O Si O O O Si O O O Si O O Si O Si O Si O O O Si O Si Si O Si Si O O O O Si O O O O O Si O O O O O Si Si Si Si O O O O O O O O Si O O Si Si Si O O Si O Si O O Hf O Hf Hf Hf Hf O Hf O Hf Hf O O Hf O Hf O Hf O Hf O O Hf O O O Hf O Hf O O O O O O O O O O Hf O O O O O O O O O O O Hf Hf Hf O Hf O O Hf O O O O Hf O Hf O Hf O O O O In O Ca O O Ca Ca O O O Ca O O In Ca Ca", "tags": "01010000100110100100010101110100001000111101111011010101101111101001001111221122122112121211222211111221222112212122211112221221111212111222212111111111111111111", "positions_angstrom": [[2.121, 7.28, 5.349], [6.765, 8.603, 10.012], [10.264, 1.556, 8.084], [5.936, 1.768, 17.735], [2.691, 8.242, 7.838], [8.355, 8.876, 6.903], [4.831, 10.38, 6.232], [0.05, 10.174, 6.123], [3.633, 5.988, 10.562], [6.27, 8.581, 8.471], [0.687, 0.964, 6.86], [4.716, 1.771, 13.198], [1.493, 2.371, 9.837], [10.127, 7.461, 5.72], [2.452, 6.857, 11.197], [0.096, 8.623, 8.136], [5.405, 4.219, 6.499], [5.206, 6.015, 10.25], [1.073, 3.748, 7.689], [0.381, 2.865, 8.843], [3.674, 9.359, 5.654], [9.648, 4.252, 11.218], [3.021, 3.514, 5.826], [8.261, 7.903, 10.139], [0.8, 4.905, 5.365], [5.679, 2.327, 16.122], [6.469, 4.924, 13.818], [2.411, 1.818, 11.046], [0.868, 6.426, 5.932], [3.644, 9.916, 13.921], [1.425, 3.586, 6.113], [3.498, 0.993, 8.455], [4.831, 1.484, 5.758], [4.603, 10.494, 7.825], [6.719, 10.002, 10.711], [6.742, 6.724, 6.741], [9.913, 8.779, 6.673], [4.023, 2.496, 8.057], [3.526, 0.993, 10.098], [1.289, 1.375, 15.52], [0.366, 9.388, 16.271], [8.219, 3.918, 11.953], [6.857, 8.356, 6.985], [5.741, 7.48, 10.66], [1.84, 5.814, 12.322], [9.728, 3.529, 9.774], [5.999, 4.939, 11.169], [1.055, 6.288, 7.551], [3.466, 8.331, 13.525], [7.08, 5.06, 12.393], [1.317, 7.613, 8.441], [9.032, 7.213, 11.378], [0.813, 2.128, 5.71], [9.771, 5.828, 10.905], [2.126, 0.716, 7.603], [8.789, 9.009, 17.794], [2.862, 3.296, 11.682], [6.137, 9.443, 5.989], [8.803, 8.061, 15.171], [1.451, 7.304, 10.013], [4.924, 0.469, 14.079], [0.288, 3.806, 12.316], [4.732, 7.438, 13.835], [5.452, 5.758, 7.112], [9.215, 9.208, 16.193], [3.242, 7.932, 6.321], [4.287, 6.706, 6.505], [6.277, 10.24, 13.633], [4.372, 2.923, 6.514], [5.309, 5.519, 8.719], [1.875, 4.169, 12.608], [7.848, 6.541, 12.378], [4.312, 1.828, 19.711], [7.782, 5.644, 18.554], [2.509, 3.247, 21.63], [4.26, 4.661, 22.116], [4.405, 5.692, 18.159], [9.63, 2.82, 19.483], [4.259, 9.908, 22.129], [6.014, 5.773, 21.836], [6.041, 8.262, 19.478], [9.508, 3.243, 21.634], [0.759, 4.658, 22.116], [2.571, 8.386, 19.562], [1.878, 6.889, 18.516], [2.509, 0.521, 21.833], [9.388, 8.259, 19.578], [4.258, 8.534, 23.601], [2.356, 3.01, 15.963], [7.756, 3.286, 23.589], [4.323, 0.41, 18.244], [3.806, 6.482, 16.466], [9.51, 1.992, 23.218], [2.509, 8.495, 21.646], [4.256, 3.289, 23.587], [0.76, 9.907, 22.129], [0.949, 1.778, 19.475], [7.691, 7.124, 19.995], [2.825, 1.747, 17.66], [0.618, 5.263, 17.792], [2.342, 4.055, 14.156], [7.761, 4.659, 22.119], [0.759, 6.093, 23.647], [7.809, 9.703, 19.942], [4.26, 0.85, 23.646], [6.007, 3.249, 21.632], [6.007, 8.496, 21.646], [0.752, 4.313, 19.864], [6.072, 4.424, 18.069], [0.76, 0.849, 23.648], [0.762, 3.287, 23.587], [8.419, 0.128, 16.038], [2.51, 7.24, 23.225], [4.258, 4.395, 19.967], [7.765, 6.093, 23.65], [9.509, 0.516, 21.838], [6.012, 0.521, 21.836], [9.658, 6.573, 18.542], [7.69, 4.383, 20.079], [7.728, 1.872, 19.565], [0.705, 9.261, 19.88], [9.511, 5.771, 21.832], [9.508, 8.492, 21.645], [4.26, 6.094, 23.645], [6.012, 3.047, 19.537], [7.758, 9.906, 22.131], [6.01, 1.997, 23.217], [2.736, 9.525, 17.79], [2.56, 3.036, 19.471], [9.193, 4.141, 17.983], [0.606, 3.725, 16.446], [2.51, 1.997, 23.215], [4.243, 9.693, 19.953], [2.508, 5.773, 21.831], [6.23, 6.878, 17.967], [9.562, 1.364, 17.935], [7.733, 0.367, 18.108], [7.76, 0.848, 23.651], [9.511, 7.239, 23.225], [0.76, 8.534, 23.601], [6.011, 7.242, 23.227], [0.674, 6.351, 16.147], [7.755, 8.533, 23.603], [4.287, 7.171, 19.575], [9.926, 8.1, 12.334], [1.006, 0.528, 17.558], [2.078, 8.059, 14.375], [1.265, 10.339, 13.853], [4.903, 0.877, 15.712], [1.676, 0.945, 12.114], [6.324, 1.285, 11.774], [4.483, 5.269, 14.568], [4.476, 3.419, 15.996], [7.109, 2.647, 15.581], [5.979, 9.708, 18.018], [0.053, 6.872, 14.087], [2.941, 8.183, 11.979], [2.638, 4.341, 17.869], [2.133, 7.78, 16.46], [9.25, 2.47, 15.891], [6.914, 8.155, 13.839]]}, "structure_after_r2SCAN": {"cell_angstrom": [10.5, 10.5, 29.0], "elements": "O Si O O O O Si O O O Si O O O Si O O Si O Si O Si O O O Si O Si Si O Si Si O O O O Si O O O O O Si O O O O O Si Si Si Si O O O O O O O O Si O O Si Si Si O O Si O Si O O Hf O Hf Hf Hf Hf O Hf O Hf Hf O O Hf O Hf O Hf O Hf O O Hf O O O Hf O Hf O O O O O O O O O O Hf O O O O O O O O O O O Hf Hf Hf O Hf O O Hf O O O O Hf O Hf O Hf O O O O In O Ca O O Ca Ca O O O Ca O O In Ca Ca", "tags": "01010000100110100100010101110100001000111101111011010101101111101001001111221122122112121211222211111221222112212122211112221221111212111222212111111111111111111", "positions_angstrom": [[2.121, 7.28, 5.349], [6.755, 8.558, 10.015], [10.264, 1.556, 8.084], [5.469, 1.217, 17.758], [2.691, 8.242, 7.838], [8.355, 8.876, 6.903], [4.831, 10.38, 6.232], [0.05, 10.174, 6.123], [3.578, 5.97, 10.505], [6.27, 8.581, 8.471], [0.687, 0.964, 6.86], [4.094, 1.341, 13.386], [1.51, 2.359, 9.812], [10.127, 7.461, 5.72], [2.327, 6.686, 11.183], [0.096, 8.623, 8.136], [5.405, 4.219, 6.499], [5.154, 6.004, 10.241], [1.073, 3.748, 7.689], [0.381, 2.865, 8.843], [3.674, 9.359, 5.654], [9.576, 4.22, 11.215], [3.021, 3.514, 5.826], [8.243, 7.843, 10.158], [0.8, 4.905, 5.365], [5.194, 1.815, 16.176], [6.373, 4.963, 13.837], [2.278, 1.656, 11.042], [0.868, 6.426, 5.932], [3.047, 9.457, 14.174], [1.425, 3.586, 6.113], [3.498, 0.993, 8.455], [4.831, 1.484, 5.758], [4.603, 10.494, 7.825], [6.721, 9.953, 10.71], [6.742, 6.724, 6.741], [9.913, 8.779, 6.673], [4.023, 2.496, 8.057], [3.52, 0.938, 10.119], [0.827, 0.888, 15.343], [-0.194, 8.903, 16.207], [8.147, 3.938, 11.951], [6.857, 8.356, 6.985], [5.701, 7.463, 10.669], [1.789, 5.552, 12.233], [9.728, 3.575, 9.743], [5.908, 4.935, 11.195], [1.055, 6.288, 7.551], [2.981, 7.889, 13.686], [6.998, 5.031, 12.397], [1.317, 7.613, 8.441], [8.977, 7.208, 11.438], [0.813, 2.128, 5.71], [9.757, 5.816, 11.041], [2.126, 0.716, 7.603], [8.313, 8.468, 17.802], [2.764, 3.051, 11.796], [6.137, 9.443, 5.989], [8.241, 7.574, 15.178], [1.373, 7.231, 10.0], [4.342, -0.014, 14.166], [0.16, 3.624, 12.279], [4.233, 6.98, 13.999], [5.452, 5.758, 7.112], [8.67, 8.715, 16.192], [3.242, 7.932, 6.321], [4.287, 6.706, 6.505], [5.593, 9.728, 13.51], [4.372, 2.923, 6.514], [5.309, 5.519, 8.719], [1.724, 3.96, 12.635], [7.783, 6.514, 12.409], [3.771, 1.216, 19.668], [7.25, 5.049, 18.569], [1.965, 2.579, 21.635], [3.715, 3.993, 22.121], [3.853, 5.082, 18.188], [9.102, 2.228, 19.476], [3.714, 9.24, 22.134], [5.469, 5.105, 21.841], [5.497, 7.658, 19.47], [8.964, 2.575, 21.639], [0.214, 3.99, 22.121], [2.03, 7.798, 19.556], [1.337, 6.303, 18.514], [1.964, -0.147, 21.838], [8.851, 7.656, 19.581], [3.714, 7.866, 23.606], [1.866, 2.507, 15.867], [7.211, 2.618, 23.594], [3.788, -0.182, 18.199], [3.292, 5.89, 16.496], [8.966, 1.324, 23.223], [1.964, 7.827, 21.651], [3.711, 2.621, 23.592], [0.216, 9.238, 22.134], [0.415, 1.178, 19.44], [7.148, 6.509, 19.995], [2.293, 1.18, 17.593], [0.083, 4.694, 17.766], [2.047, 3.79, 14.207], [7.217, 3.991, 22.124], [0.214, 5.425, 23.652], [7.264, 9.068, 19.95], [3.715, 0.182, 23.651], [5.462, 2.58, 21.637], [5.462, 7.828, 21.651], [0.206, 3.7, 19.869], [5.536, 3.834, 18.103], [0.215, 0.181, 23.653], [0.218, 2.619, 23.592], [7.796, -0.408, 16.071], [1.965, 6.572, 23.23], [3.717, 3.766, 19.977], [7.22, 5.424, 23.655], [8.964, -0.152, 21.843], [5.467, -0.147, 21.841], [9.12, 5.979, 18.552], [7.182, 3.751, 20.075], [7.214, 1.254, 19.601], [0.164, 8.628, 19.923], [8.966, 5.103, 21.837], [8.963, 7.824, 21.65], [3.715, 5.426, 23.65], [5.488, 2.437, 19.549], [7.213, 9.238, 22.136], [5.465, 1.329, 23.222], [2.206, 8.936, 17.765], [2.015, 2.426, 19.454], [8.673, 3.549, 17.959], [0.109, 3.193, 16.373], [1.966, 1.329, 23.22], [3.7, 9.084, 19.938], [1.964, 5.105, 21.836], [5.698, 6.29, 17.967], [9.033, 0.816, 17.905], [7.21, -0.219, 18.144], [7.215, 0.179, 23.656], [8.966, 6.571, 23.23], [0.215, 7.866, 23.606], [5.467, 6.574, 23.232], [0.095, 5.845, 16.162], [7.21, 7.865, 23.608], [3.741, 6.565, 19.578], [9.846, 8.097, 12.431], [0.491, 0.025, 17.39], [1.558, 7.506, 14.388], [0.734, 9.842, 13.447], [4.478, 0.335, 15.795], [1.46, 0.66, 11.918], [5.505, 0.828, 11.714], [4.294, 4.782, 14.668], [3.983, 2.894, 16.06], [6.572, 2.24, 15.571], [5.453, 9.134, 18.028], [-0.545, 6.498, 14.15], [2.658, 7.985, 12.084], [2.09, 3.765, 17.88], [1.634, 7.201, 16.449], [8.717, 1.97, 15.9], [6.373, 7.699, 13.895]]}, "run_times": ["melt and quench of 2 cells with the learned potential PET-MAD, 64 runs (161 atoms): 2,178 to 7,550 s each on 4 vCPUs (AMD EPYC, Intel Xeon).", "r²SCAN relaxation, 127 runs (161 atoms): 115 to 838 s each on 16 vCPUs (AMD EPYC, Intel Xeon).", "HSE06 single point, 4 runs (161 atoms): 594 to 730 s each on 16 vCPUs (AMD EPYC)."]}